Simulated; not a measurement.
{"formula": "MgCuGa5", "space_group": "P4/mmm", "property": "Bader charges", "method": {"name": "r²SCAN, with Bader's analysis of the density", "program": "our DFT code", "known_error": "In our tests on over 100 crystals, our DFT code's and VASP's mean charges of an element differed by 0.01 e in the median, and by about 0.3 e at most, in perchlorates, where our DFT code's match a calculation with all the electrons."}, "notes": ["Sites are numbered by element in the order of the structure's list, and are given only where an element's atoms differ by 0.05 e or more.", "A Bader charge is not an oxidation state: in a salt it's usually smaller, and in an alloy it also counts how the atoms share the space.", "Our own script averages the atoms' charges, and gives any maximum of the density on a bond between two like atoms of a non-metal or metalloid to those atoms.", "Electrons between the atoms, as in an electride, count as an atom's unless the density has a maximum there."], "structure": {"cell": {"a": 4.233, "c": 6.662}, "sites": [["Mg", "1a", 0, 0, 0], ["Cu", "1b", 0, 0, 0.5], ["Ga", "1c", 0.5, 0.5, 0], ["Ga", "4i", 0, 0.5, 0.2921]], "relaxed_in": "r²SCAN", "starting_structure": "a calculated one from the Alexandria database"}, "values": {"mean_charges_e": {"Mg": 1.61, "Cu": -0.35, "Ga": -0.25}, "charges_of_unlike_sites_e": {"Ga1": -0.47, "Ga2": -0.2}, "mean_basin_volumes_Å3": {"Mg": 6.0, "Cu": 14.4, "Ga": 19.8}}, "ground_state": {"method": "r²SCAN", "program": "our DFT code", "energy_above_hull_meV_per_atom": 86, "magnetic_order": "none"}, "run_times": {"this_property": ["Our DFT code, r²SCAN single point with Bader charges (7 atoms, 720 k-points): 35 s on 4 vCPUs (Intel Xeon)."]}}